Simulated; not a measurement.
{"formula": "TiSnO3", "space_group": "I4/m", "property": "relaxed structure and formation energy", "method": {"name": "r²SCAN+rVV10", "program": "dft", "known_error": "On crystals of molecules or chains in our tests, it missed measured formation enthalpies by 0.07 eV per atom and volumes by 3% on average. Its competing phases and elements may have used one too. Put on one zero, their energies agreed within 0.13 meV per atom in nine of ten, but about one magnetic run in fifty ended in another state."}, "notes": ["A learned potential took the relaxation's first steps, and DFT finished it. No distortion of lower symmetry was looked for, except any that an order of spins or orbitals brings, so the crystal may be unstable against one.", "The values with spin–orbit coupling rest on a further run, with no atom moved. All the others leave it out.", "The hull is built from a list of measured and predicted phases of these elements, in the same method. Most of those were relaxed by a learned potential and then loosely by DFT, which in a few left the potential's cell as it was.", "In our tests the cohesive energies of 22 transition metals missed by 0.4 eV per atom on average, and a compound carries its elements' errors in proportion.", "A label such as O1 counts that element's sites, in the structure's order.", "The gap in r²SCAN+rVV10 is typically 20 to 30% too narrow, by our tests."], "structure": {"cell": {"a": 12.272, "c": 3.739}, "sites": [["Ti", "8h", 0.0366, 0.3563, 0], ["Sn", "8h", 0.3261, 0.3611, 0], ["O", "8h", 0.0541, 0.7581, 0], ["O", "8h", 0.1055, 0.5233, 0], ["O", "8h", 0.1697, 0.2898, 0]], "relaxed_in": "r²SCAN+rVV10", "before_relaxation": {"source": "a guess, made by putting other elements into another crystal's structure, and relaxing or resizing it with learned potentials", "space_group": "I4/m", "cell": {"a": 12.401, "c": 3.724}, "sites": [["Ti", "8h", 0.0372, 0.356, 0], ["Sn", "8h", 0.3232, 0.3614, 0], ["O", "8h", 0.0537, 0.7568, 0], ["O", "8h", 0.1059, 0.5218, 0], ["O", "8h", 0.1684, 0.2892, 0]]}}, "values": {"formation_energy_eV_per_atom": -2.559, "energy_above_hull_meV_per_atom": 55, "cohesive_energy_eV_per_atom": 5.94, "band_gap_eV": 1.42, "gap_is_direct": true, "least_direct_gap_eV": 1.42, "density_g_per_cm3": 5.06, "volume_Å3_per_atom": 14.08, "magnetic_order": "none", "formation_energy_with_spin_orbit_eV_per_atom": -2.553, "band_gap_with_spin_orbit_eV": 1.41, "least_direct_gap_with_spin_orbit_eV": 1.41, "dimensions_of_bonding": 1, "is_polar": false, "nearest_neighbours_Å": {"Ti–O": 1.79, "Sn–O": 2.11}, "neighbours": {"Ti": "6 O (4 at 1.79 to 1.93 and 2 at 2.22 to 2.29 Å) [TiO₆ octahedron, uneven bonds, angles 72 to 102°]", "Sn": "5 O (1 at 2.11, 2 at 2.30 and 2 at 2.63 Å)", "O1": "1 Ti at 1.79 Å and 2 Sn at 2.30 Å", "O2": "4 Ti (2 at 1.93, 1 at 2.22 and 1 at 2.29 Å, the nearest two 150° apart)", "O3": "1 Ti at 1.83 Å and 3 Sn (1 at 2.11 and 2 at 2.63 Å)"}, "shortest_distances_of_other_pairs_Å": {"Ti–Ti": 3.18, "Ti–Sn": 3.55, "Sn–Sn": 3.74}, "lowest_mixture_of_other_formulas": [{"formula": "TiO2", "space_group": "Pbcn", "share_of_atoms": 0.6, "formation_energy_eV_per_atom": -3.38, "structure_is_from": "the Materials Project"}, {"formula": "SnO2", "space_group": "P4_2/mnm", "share_of_atoms": 0.3, "formation_energy_eV_per_atom": -1.953, "structure_is_from": "the Materials Project"}, {"formula": "Sn", "share_of_atoms": 0.1}], "energy_above_that_mixture_meV_per_atom": 55}, "measured": ["Measured on TiSnO3 (R-3): band gap 1.82 eV (powder, diffuse reflectance)."], "notes_on_the_results": {"notes": ["Through its 6 O, Ti shares edges with 5 Ti, and corners with 2 Ti (Ti–O–Ti 150°) and 5 Sn. Through its 5 O, Sn shares edges with 4 Sn, and corners with 5 Ti.", "The strongest bonds, judged by their lengths, form chains, and the shortest contact between those is Sn–O at 2.63 Å.", "The formation energy is relative to ω-Ti (lower in r²SCAN+rVV10 than its usual form), grey Sn and O₂ molecules.", "Another structure of this formula, one from the Materials Project in space group R-3, lies 28 meV per atom below the crystal. That structure has a formation energy of −2.587 eV per atom and 15.2 Å³ per atom, and is listed with 10 atoms in its primitive cell. On its own mesh of k-points, that structure's gap is 1.3 eV in r²SCAN+rVV10.", "The TiO₂ in the mixture lies 9 meV per atom below its usual form, which is in space group P4_2/mnm (COD 9001681).", "The relaxed crystal is itself among the listed phases, one built by analogy with a form of PbTiO₃.", "No moments survive from a start with parallel spins.", "The band gap is direct, at the zone-boundary point k = (1, 0, 0). Here k is in the reciprocal axes of the conventional cell."]}, "run_times": {"relaxation_and_ground_state": ["The learned potential PET-MAD, first guess at the structure, which DFT may not use (20 atoms): 14 s on 4 vCPUs (AMD EPYC).", "r²SCAN+rVV10 single point, 2 runs (20 atoms): 9 s (24 k-points) and 24 s (48 k-points, spin-polarised) on 4 vCPUs (AMD EPYC).", "r²SCAN+rVV10 relaxation, 2 runs (20 atoms): 10 s (48 k-points, 7 steps) and 10 s (135 k-points, 2 steps) on 16 vCPUs (AMD EPYC).", "r²SCAN+rVV10 single point with band energies (20 atoms, 48 k-points, bands at 36 k-points): 10 s on 16 vCPUs (AMD EPYC).", "r²SCAN+rVV10 single point with band energies (20 atoms, 48 k-points, bands at 8 k-points): 15 s on 4 vCPUs (AMD EPYC).", "r²SCAN+rVV10+SOC single point with band energies (20 atoms, 24 k-points, bands at 8 k-points): 14 s on 16 vCPUs (AMD EPYC).", "Together these used 16 vCPU-minutes."]}}